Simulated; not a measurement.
{"formula": "NiRuSbO6", "space_group": "P-31c", "property": "lattice thermal conductivity", "of": {"temperature_K": 300}, "method": {"name": "the phonons' Boltzmann equation with three-phonon, four-phonon and isotope scattering but none by spins, and wave-like tunnelling between branches, on forces from r²SCAN+U", "program": "The DFT code, phono3py 4.13 and FourPhonon 1.3, with our own scripts for the force constants", "known_error": "In our test of r²SCAN near 300 K on 44 crystals that are bonded in three dimensions, it lay typically 13% above single crystals' measured values and 50% above polycrystals', and one in ten was off by a factor of 2. None of those was a metal or a magnet, or held hydrogen."}, "notes": ["The conductivity is a mean over directions, for the perfect lattice as it is at 0 K, whether or not that survives to this temperature.", "The force constants were fitted to the forces in 40 randomly displaced supercells, with Born charges found by perturbation theory with PBEsol+U, on the crystal as relaxed in that, with a U of 6.2 eV on Ni and 3.5 eV on Ru.", "The strongest bonds set the cubic forces' share, which says little of a loosely held atom.", "The carriers' medians are weighted by the heat that each mode carries, and that of the free path needn't be the product of the other two. These medians follow whichever modes still carry the heat, so more scattering can raise them.", "Branches are counted from the lowest at each wavevector.", "The phonons' mesh has 405 wavevectors, and a listed mode's share of the heat is that of all its equivalent wavevectors together. The modes nearest Γ also stand for the longer waves that the mesh misses, so their shares, and those of the lowest frequencies, depend on the mesh.", "Tunnelling between branches is in the conductivity, and is left out of the shares of the heat and of the medians.", "The crystal is taken as perfectly ordered, and any mixing of its elements on one kind of site, as in a solid solution, would usually lower the conductivity, and greatly if their masses differ widely.", "The heat capacity and the diffusivity too are the vibrations' alone.", "Wavevectors q are in the reciprocal axes of the conventional cell.", "The values leave out spin–orbit coupling.", "The remaining notes are on the crystal's structure and ground state.", "The magnetic orders were compared without spin–orbit coupling, which is strong on Ru, and can change which is lowest.", "r²SCAN+U can choose the wrong magnetic order, or give one to a crystal that really has none."], "caution": "The crystal's structure or ground state is in some doubt; see the notes after the results.", "structure": {"cell": {"a": 5.118, "c": 8.76}, "sites": [["Ni", "2b", 0, 0, 0], ["Ru", "2c", "1/3", "2/3", 0.25], ["Sb", "2d", "2/3", "1/3", 0.25], ["O", "12i", 0.0057, 0.3515, 0.1302]], "relaxed_in": "r²SCAN+U (U = 2.4 eV on Ni)", "starting_structure": "a calculated one from the Alexandria database"}, "values": {"conductivity_W_per_m_K": 11, "conductivity_by_axis_W_per_m_K": {"a": 13, "b": 13, "c": 7.7}, "isotopically_pure_conductivity_W_per_m_K": 11, "conductivity_in_100_nm_grains_W_per_m_K": 6.4, "conductivity_by_axis_within_one_100_nm_grain_W_per_m_K": {"a": 7.2, "b": 7.2, "c": 4.7}, "frequency_below_which_heat_is_carried_in_100_nm_grains_cm-1": {"50%": 98, "90%": 254}, "percent_of_heat_by_the_lowest_three_branches_in_100_nm_grains": 49, "lattice_thermal_diffusivity_mm2_per_s": 4.0, "isochoric_heat_capacity_MJ_per_m3_K": 2.75, "heat_carriers": {"median_free_path_nm": 57, "median_speed_km_per_s": 3.3, "median_lifetime_ps": 14, "percent_of_heat_capacity_that_carries_half_the_heat": 0.78}, "frequency_below_which_heat_is_carried_cm-1": {"50%": 69, "90%": 192}, "percent_of_heat_by_frequency_cm-1": {"0 to 50": 28, "50 to 100": 39, "100 to 150": 17, "150 to 200": 7, "200 to 250": 3, "250 to 300": 2, "over 300": 4}, "percent_of_heat_by_branch": {"1": 18, "2": 30, "3": 16, "4": 6, "5": 8, "6": 1, "7 to 54": 20}, "modes_that_carry_the_most_heat": [{"branch": 2, "at": "q = (1/9, 0, 0)", "equivalent_wavevectors": 6, "frequency_cm-1": 32, "speed_km_per_s": 3.8, "lifetime_ps": 160, "percent_of_heat": 11.7}, {"branch": 3, "at": "q = (1/9, 0, 0)", "equivalent_wavevectors": 6, "frequency_cm-1": 59, "speed_km_per_s": 7.0, "lifetime_ps": 28, "percent_of_heat": 7.2}, {"branch": 1, "at": "q = (1/9, 0, 1/5)", "equivalent_wavevectors": 12, "frequency_cm-1": 37, "speed_km_per_s": 3.2, "lifetime_ps": 73, "percent_of_heat": 6.9}, {"branch": 3, "at": "q = (1/9, 0, 1/5)", "equivalent_wavevectors": 12, "frequency_cm-1": 70, "speed_km_per_s": 6.2, "lifetime_ps": 12, "percent_of_heat": 3.9}, {"branch": 2, "at": "q = (1/9, 0, 1/5)", "equivalent_wavevectors": 12, "frequency_cm-1": 39, "speed_km_per_s": 3.6, "lifetime_ps": 27, "percent_of_heat": 3.0}, {"branch": 3, "at": "q = (0, 0, 1/5)", "equivalent_wavevectors": 2, "frequency_cm-1": 40, "speed_km_per_s": 5.1, "lifetime_ps": 65, "percent_of_heat": 2.9}, {"branch": 2, "at": "q = (1/9, 0, 2/5)", "equivalent_wavevectors": 12, "frequency_cm-1": 59, "speed_km_per_s": 3.1, "lifetime_ps": 27, "percent_of_heat": 1.8}, {"branch": 2, "at": "q = (2/9, −1/9, 1/5)", "equivalent_wavevectors": 6, "frequency_cm-1": 62, "speed_km_per_s": 3.4, "lifetime_ps": 41, "percent_of_heat": 1.7}], "heat_capacity_weighted_anharmonic_linewidth_percent_of_frequency": 1.1, "cubic_forces_at_classical_thermal_displacements_percent_of_harmonic": 13, "four_phonon_percent_of_heat_carrying_phonons_scattering": 5, "tunnelling_percent_of_conductivity": 3}, "ground_state": {"method": "r²SCAN+U", "program": "dft", "energy_above_hull_meV_per_atom": 93, "magnetic_order": "antiferromagnetic"}, "notes_on_the_results": {"notes": ["The forces are those of the antiferromagnetic state that was calculated, at 0 K. Its spins then have less symmetry than the crystal, so the fit averages the force constants over their domains, and misses the harmonic forces by 1.9%. Heat that the spins carry is left out, and so is their scattering of phonons. That scattering would lower the lattice's part, above all where the spins are disordered. In our test at 300 K, MnF₂, MnO and MnTe, and NiO and Fe₂O₃ with a U, came out at 0.7 to 1.4 times their measured conductivities, but Cr₂O₃ at 3.4 times.", "The conductivity would be 5% higher without four-phonon scattering, and unchanged in the relaxation-time approximation.", "Our own correction for the longest sound waves, which phono3py's mesh samples poorly, gives 16% of the conductivity.", "The grains' walls are taken to scatter every phonon. The conductivity in grains includes 0.29 W/(m K) of tunnelling, which was calculated again with the walls' scattering added to the modes' widths. The values by axis within one grain include tunnelling.", "By the fitted force constants, the lowest optical mode at Γ is 89 cm⁻¹, moving the atoms mostly perpendicular to c, with 44% of its kinetic energy on Sb, 32% on Ru and 24% on O; and the lowest mode of the waves that double the cell, at A, is 58 cm⁻¹, moving the atoms mostly perpendicular to c, with 35% of its kinetic energy on Sb, 28% on Ru, 25% on O and 12% on Ni. A mode can be low because its atoms are heavy, so these shares needn't show which atom is held most loosely.", "A separate calculation of its harmonic spectrum, by frozen waves, found no imaginary mode at its own wavevectors.", "The remaining notes are on the crystal's structure and ground state.", "The crystal has moments on Ru, which has no U, and in our tests on such compounds the gap in r²SCAN+U was typically a third of HSE06's."]}, "run_times": {"this_property": ["Drawing of randomly displaced supercells: 4 s on 4 vCPUs (Intel Xeon).", "r²SCAN+U single point, 44 runs (spin-polarised): from 55 s (144 atoms, 4 k-points) to 6.1 min (180 atoms, 9 k-points) on 16 vCPUs, summing to 92 min.", "PBEsol+U single point (36 atoms, 24 k-points, spin-polarised): 22 s on 4 vCPUs (AMD EPYC).", "PBEsol+U single point (36 atoms, 90 k-points, spin-polarised): 22 s on 16 vCPUs (AMD EPYC).", "PBEsol+U relaxation (36 atoms, 24 k-points, spin-polarised, 6 steps): 13 s on 16 vCPUs (AMD EPYC).", "PBEsol+U single point with band energies, 2 runs (36 atoms, 90 k-points, spin-polarised): 52 s (bands at 21 k-points) and 2.2 min (bands at 130 k-points) on 16 vCPUs (Intel Xeon).", "PBEsol+U DFPT permittivity and Born charges with their ground state (36 atoms, 54 k-points, further k-points of its own for the field's response, spin-polarised): 4.0 min on 16 vCPUs (Intel Xeon).", "phono3py and FourPhonon, phonon Boltzmann transport with three-phonon scattering and randomly sampled four-phonon processes, after a fit of force constants to given forces (18 atoms, 405 three-phonon q-points): 3.1 min on 16 vCPUs (Intel Xeon).", "Together these used 27 vCPU-hours."]}}